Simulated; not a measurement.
{"formula": "Ba2Au5Ga3", "space_group": "P-4m2", "property": "Bader charges", "method": {"name": "r²SCAN, with Bader's analysis of the density", "program": "our DFT code", "known_error": "In our tests on over 100 crystals, our DFT code's and VASP's mean charges of an element differed by 0.01 e in the median, and by about 0.3 e at most, in perchlorates, where our DFT code's match a calculation with all the electrons."}, "notes": ["Sites are numbered by element in the order of the structure's list, and are given only where an element's atoms differ by 0.05 e or more.", "A Bader charge is not an oxidation state: in a salt it's usually smaller, and in an alloy it also counts how the atoms share the space.", "Our own script averages the atoms' charges, and gives any maximum of the density on a bond between two like atoms of a non-metal or metalloid to those atoms.", "Electrons between the atoms, as in an electride, count as an atom's unless the density has a maximum there.", "The values leave out spin–orbit coupling."], "structure": {"cell": {"a": 4.585, "c": 11.082}, "sites": [["Ba", "2g", 0, 0.5, 0.2413], ["Au", "1a", 0, 0, 0], ["Au", "1b", 0.5, 0.5, 0], ["Au", "1c", 0.5, 0.5, 0.5], ["Au", "2g", 0, 0.5, 0.8484], ["Ga", "1d", 0, 0, 0.5], ["Ga", "2g", 0, 0.5, 0.6191]], "relaxed_in": "r²SCAN", "starting_structure": "a calculated one from the Alexandria database"}, "values": {"mean_charges_e": {"Ba": 1.36, "Au": -0.59, "Ga": 0.07}, "charges_of_unlike_sites_e": {"Au1": -0.38, "Au2": -0.39, "Au3": -0.93, "Au4": -0.63, "Ga1": -0.13, "Ga2": 0.18}, "mean_basin_volumes_Å3": {"Ba": 25.4, "Au": 24.9, "Ga": 19.2}}, "ground_state": {"method": "r²SCAN", "program": "our DFT code", "energy_above_hull_meV_per_atom": 53, "magnetic_order": "none"}, "notes_on_the_results": {"notes": ["The remaining notes are on the crystal's structure and ground state.", "Another structure of this formula, one from Alexandria in space group Ibam, lies 40 meV per atom below the crystal."]}, "run_times": {"this_property": ["Our DFT code, r²SCAN single point with Bader charges (10 atoms, 384 k-points): 72 s on 4 vCPUs (Intel Xeon)."]}}